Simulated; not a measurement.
{"formula": "CsSrYBr6", "space_group": "P-31c", "property": "spin–orbit splittings at the band edges", "method": {"name": "r²SCAN with spin–orbit coupling", "program": "dft", "known_error": "In our tests on 11 semiconductors with no atom heavier than tellurium, r²SCAN's split-off energies were typically 5% under the measured ones (in Carrier and Wei, arXiv:cond-mat/0403409), while its gaps are usually too narrow, and its spin splittings have had only one test against measurement (Sakano et al., arXiv:1205.3005)."}, "notes": ["The bands, and so the gap, were made self-consistent with spin–orbit coupling, with no atom moved.", "The crystal has an inversion, which with time reversal keeps every level twofold, so no band's spins are split.", "Coordinates of k are in the reciprocal axes of the conventional cell.", "The remaining notes are on the crystal's structure and ground state.", "The gap of a halide in r²SCAN+rVV10 is typically 25 to 35% too narrow, by our tests."], "structure": {"cell": {"a": 7.69, "c": 14.588}, "sites": [["Cs", "2b", 0, 0, 0], ["Sr", "2c", "1/3", "2/3", 0.25], ["Y", "2d", "2/3", "1/3", 0.25], ["Br", "12i", 0.0227, 0.3943, 0.6361]], "relaxed_in": "r²SCAN+rVV10", "starting_structure": "a calculated one from the Alexandria database"}, "values": {"r²SCAN_gap_without_the_coupling_eV": 5.14, "r²SCAN_gap_with_the_coupling_eV": 5.04, "valence_top_at": "Γ", "conduction_bottom_at": "near k = (0.29, 0.29, 0.5)", "valence_spin_splitting_meV": 0, "valence_spin_splitting_coefficient_α_eV_Å": 0, "conduction_spin_splitting_meV": 0, "conduction_spin_splitting_coefficient_α_eV_Å": 0}, "ground_state": {"method": "r²SCAN+rVV10", "program": "dft", "energy_above_hull_meV_per_atom": 51, "magnetic_order": "none"}, "notes_on_the_results": {"notes": ["Without the coupling, neither edge is a threefold level that lies clear of the other bands, so no split-off energy is given."]}, "run_times": {"this_property": ["r²SCAN single point, 2 runs (18 atoms): 7 s (18 k-points) and 18 s (75 k-points) on 4 vCPUs.", "r²SCAN single point with band energies, 2 runs (18 atoms, 18 k-points): 12 s (bands at 29 k-points) and 16 s (bands at 31 k-points) on 16 vCPUs (Intel Xeon).", "r²SCAN+SOC single point with band energies (18 atoms, 18 k-points, with a search for the band edges over many further k-points): 32 s on 16 vCPUs (Intel Xeon).", "Together these used 18 vCPU-minutes."]}}